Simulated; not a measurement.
{"material": "amorphous Sb₂₉Ge₂₁S₅₀", "family": "selector and phase-change alloys", "design": {"base": "S", "second": "Ge", "second_percent": 21, "third": "Sb", "third_percent": 29, "fourth": null, "fourth_percent": 0}, "nominal_atomic_percent": {"Ge": 21.0, "S": 50.0, "Sb": 29.0}, "method": "One cell of this glass, which learned potentials quenched from the melt and DFT then relaxed. One cell's values scatter about the glass's. The melts were cooled under a load, which was chosen to bring six trial glasses near their measured densities. So fast a quench leaves more disorder than a real glass has, and the composition may really crystallise or unmix. VASP then calculated the cells in r²SCAN+rVV10 at one k-point, without spin. A cell counts as relaxed if no force is over 0.15 eV/Å. A learned potential proposes how the ions follow a strain or a field, and directions in which it slides are pinned. That can leave one cell's modulus a fifth too high. The moduli are Voigt's averages, an upper bound. Neighbours are counted within 0.4 Å of the sum of their covalent radii but not across four-membered rings, and their means are over the atoms. The mean bond length averages each kind of bond's median. The formation energy is from the elements' crystals and molecules, whose runs had their own cutoff and k-meshes, with no correction. The electrons' responses are plain r²SCAN's. The spectrum is of independent electrons on a finer mesh, with the empty bands raised by HSE06's shift. Tauc's line is fitted where α is 100,000 to 400,000 per cm. The index is at 1550 nm, from that spectrum alone. The index leaves out the defects' absorption, below the Tauc gap or under 0.25 eV in r²SCAN. A nearly gapless cell's index can be a fifth from the others'.", "check_against_measurements": {"summary": "Against measurements on chalcogenide films and glasses, this method's mean error, and its root-mean-square error in a change, were: density 3% low and 4% (32 cases, and 1 with no value); Young's modulus 14% low and 20% (32 cases); index 7% high and 11% (18 cases); dielectric constant κ 4% high and 24% (8 cases, and 2 with no value); Tauc gap 22% low and 29% (27 cases). Over amorphous materials of all sorts, they were 1% high and 2% for 50 bond lengths, and 1% high and 13% for 53 coordination numbers. Between like materials the Tauc gap did no better than predicting no change. There were too few cases to judge dielectric constant κ. No formation energy or thermal conductivity was compared.", "properties": {"density": {"bar": "met", "least_change_taken_as_resolved": "10%"}, "Young's modulus": {"bar": "missed, with an error in a change of 20%, against a bar of 13% and 44% for predicting no change", "least_change_taken_as_resolved": "22%"}, "refractive index": {"bar": "missed, with an error in a change of 11%, against a bar of 3.5% and 22% for predicting no change", "least_change_taken_as_resolved": "13%"}, "mean bond length": {"bar": "missed, with an error in a change of 2.7% among films, against a bar of 2% and 22% for predicting no change", "least_change_taken_as_resolved": "4%"}, "mean coordination number": {"bar": "missed, with an error in a change of 13% (15% among films), against a bar of 10% and 69% for predicting no change", "least_change_taken_as_resolved": "17%"}}, "failed": {"Tauc gap, between like materials": "an error in a change of 29%, against a bar of 9% and 24% for predicting no change"}}, "atoms_in_the_cell": {"Ge": 21, "S": 51, "Sb": 30}, "density_g_per_cm3": 4.112, "youngs_modulus_gpa": 27.532, "mean_coordination": 2.725, "mean_bond_length_angstrom": 2.457, "formation_energy_ev_per_atom": -0.164, "static_dielectric_constant": 17.103, "refractive_index": 3.072, "tauc_gap_ev": 1.288, "bulk_modulus_gpa": 19.349, "shear_modulus_gpa": 10.901, "electronic_dielectric_constant": 8.814, "hse06_gap_between_levels_at_gamma_ev": 1.06, "failures": [], "structure_from_the_learned_potential": {"cubic_cell_side_angstrom": 13.967, "positions_angstrom": {"Ge": [[4.606, 4.439, 12.958], [5.564, 12.801, 2.176], [1.326, 6.257, 12.495], [7.343, 4.782, 1.276], [5.133, 11.88, 11.645], [7.929, 7.629, 9.088], [9.354, 12.61, 6.61], [6.878, 4.733, 10.169], [9.833, 6.685, 0.068], [1.384, 9.74, 12.188], [5.973, 0.194, 6.02], [9.89, 13.616, 10.177], [11.968, 13.046, 2.002], [11.244, 4.878, 4.879], [6.874, 0.489, 12.702], [3.691, 9.946, 6.412], [1.867, 2.158, 5.461], [3.664, 10.833, 9.986], [11.044, 0.938, 12.836], [9.655, 9.51, 11.41], [4.698, 2.709, 2.19]], "S": [[9.062, 4.355, 10.33], [0.257, 6.844, 10.602], [6.839, 2.542, 1.379], [5.59, 10.436, 2.312], [7.118, 7.721, 6.989], [6.279, 6.86, 10.419], [8.682, 10.676, 5.726], [12.996, 5.584, 3.675], [9.117, 4.599, 13.81], [11.074, 1.285, 8.902], [3.143, 7.99, 3.023], [6.003, 3.305, 11.654], [3.544, 2.906, 0.237], [10.249, 0.311, 5.311], [11.733, 9.127, 10.719], [13.282, 8.893, 2.702], [6.096, 10.037, 12.682], [12.318, 2.719, 12.504], [10.248, 6.756, 5.419], [9.547, 7.623, 2.047], [10.541, 11.396, 2.656], [4.723, 4.635, 3.348], [4.994, 10.394, 8.214], [9.723, 3.974, 3.476], [10.737, 0.737, 1.078], [6.879, 2.228, 5.13], [6.12, 4.025, 8.216], [7.822, 13.747, 7.682], [2.668, 10.952, 0.029], [8.712, 7.726, 12.404], [11.779, 3.486, 6.49], [3.222, 8.9, 11.049], [6.769, 13.081, 10.847], [8.281, 9.807, 9.656], [11.084, 11.854, 7.828], [0.116, 2.472, 1.958], [9.006, 1.323, 11.92], [3.255, 5.541, 11.561], [5.73, 5.975, 0.131], [13.221, 11.93, 0.52], [12.023, 6.836, 13.646], [3.725, 11.898, 5.297], [9.618, 11.315, 12.663], [0.146, 7.982, 5.845], [7.045, 12.912, 4.151], [0.758, 4.452, 13.578], [3.258, 3.371, 6.682], [11.904, 13.419, 11.487], [1.364, 8.006, 13.84], [3.996, 6.301, 5.961], [7.492, 12.973, 0.709]], "Sb": [[11.844, 6.699, 11.143], [13.375, 0.195, 3.974], [3.64, 0.825, 3.855], [7.59, 5.282, 6.686], [1.44, 9.086, 7.61], [0.082, 11.908, 5.676], [10.384, 9.583, 7.101], [3.236, 6.834, 8.254], [0.206, 1.076, 7.316], [1.371, 4.825, 7.333], [12.543, 9.638, 4.939], [8.295, 6.017, 3.528], [8.312, 1.06, 3.588], [9.82, 5.787, 8.5], [11.811, 9.953, 1.07], [2.735, 1.991, 10.357], [12.515, 3.979, 0.651], [0.932, 4.05, 3.648], [7.931, 10.576, 0.396], [9.661, 2.097, 7.166], [4.366, 9.195, 0.549], [2.956, 5.737, 2.052], [1.341, 0.003, 11.953], [1.982, 11.061, 3.733], [2.81, 0.111, 8.141], [0.289, 3.125, 9.372], [1.351, 12.121, 9.706], [5.001, 8.164, 4.819], [1.635, 13.526, 2.249], [3.719, 13.207, 13.454]]}}, "structure_relaxed_by_dft": {"cubic_cell_side_angstrom": 14.013, "positions_angstrom": {"Ge": [[4.565, 4.387, 13.027], [5.622, 12.743, 2.323], [1.313, 6.183, 12.475], [7.321, 4.766, 1.333], [5.097, 12.014, 11.694], [7.894, 7.715, 9.222], [9.529, 12.541, 6.772], [6.873, 4.753, 10.275], [9.858, 6.676, 0.123], [1.436, 9.76, 12.199], [6.068, 14.002, 6.046], [9.898, 13.682, 10.178], [11.975, 13.173, 1.828], [11.207, 4.969, 4.917], [6.849, 0.559, 12.784], [3.637, 10.06, 6.441], [1.854, 2.138, 5.434], [3.689, 10.866, 10.022], [11.017, 1.096, 12.804], [9.684, 9.577, 11.53], [4.697, 2.59, 2.207]], "S": [[9.056, 4.35, 10.331], [0.194, 6.675, 10.571], [6.858, 2.533, 1.425], [5.606, 10.391, 2.336], [6.988, 7.776, 7.158], [6.299, 6.877, 10.593], [9.09, 10.588, 5.857], [12.931, 5.689, 3.664], [9.049, 4.629, 13.851], [11.089, 1.343, 8.909], [3.207, 7.968, 2.986], [6.076, 3.315, 11.803], [3.531, 2.822, 0.245], [10.333, 0.226, 5.374], [11.802, 9.194, 10.931], [13.883, 9.364, 2.31], [6.182, 10.236, 12.768], [12.227, 2.927, 12.449], [10.158, 6.808, 5.544], [9.68, 7.581, 2.131], [10.585, 11.451, 2.306], [4.624, 4.47, 3.464], [4.998, 10.562, 8.218], [9.666, 4.032, 3.555], [10.836, 0.967, 1.027], [6.932, 2.056, 5.14], [6.008, 4.091, 8.335], [7.883, 13.646, 7.723], [2.65, 10.996, 0.056], [8.722, 7.839, 12.59], [11.798, 3.524, 6.489], [3.31, 8.921, 11.106], [6.63, 13.315, 10.831], [8.243, 9.862, 9.84], [11.23, 11.985, 8.109], [0.085, 2.521, 2.064], [8.962, 1.371, 11.917], [3.23, 5.39, 11.538], [5.62, 5.915, 0.258], [13.295, 12.288, 0.258], [12.055, 6.782, 13.711], [3.658, 11.953, 5.229], [9.661, 11.465, 12.675], [0.253, 7.97, 5.728], [7.182, 12.74, 4.215], [0.78, 4.455, 13.724], [3.236, 3.366, 6.687], [11.906, 13.592, 11.5], [1.352, 7.956, 13.763], [4.022, 6.309, 5.935], [7.525, 13.089, 0.786]], "Sb": [[11.835, 6.729, 11.213], [13.333, 0.086, 3.954], [3.614, 0.672, 3.92], [7.45, 5.359, 6.79], [1.399, 9.037, 7.597], [13.98, 11.781, 5.594], [10.838, 9.593, 7.369], [3.254, 6.855, 8.226], [0.156, 1.059, 7.28], [1.36, 4.838, 7.337], [12.43, 9.474, 4.93], [8.276, 6.096, 3.561], [8.405, 0.873, 3.661], [9.751, 5.873, 8.547], [12.219, 10.104, 0.82], [2.938, 1.953, 10.133], [12.533, 3.989, 0.657], [0.863, 4.167, 3.711], [8.138, 10.738, 0.47], [9.714, 2.102, 7.132], [4.458, 9.31, 0.423], [2.987, 5.702, 2.093], [1.466, 0.125, 11.882], [1.853, 10.932, 3.609], [2.754, 14.007, 8.028], [0.382, 3.062, 9.379], [1.344, 12.144, 9.751], [4.958, 8.253, 4.837], [1.574, 13.504, 2.252], [3.668, 13.28, 13.552]]}}, "run_times": ["melt and quench on a learned NEP in LAMMPS, and an anneal on PET-MAD-S 1.6, 6 runs (98 to 102 atoms): 728 to 781 s each on 4 vCPUs (Intel Xeon).", "r²SCAN+rVV10 relaxation in VASP, 6 runs (98 to 102 atoms): 571 to 1,803 s each on 16 vCPUs (AMD EPYC).", "r²SCAN response to a field in VASP, with no result: 5,773 s on 16 vCPUs (AMD EPYC).", "r²SCAN+rVV10 elastic constants in VASP, 6 runs (98 to 102 atoms): 699 to 1,225 s each on 16 vCPUs (AMD EPYC, Intel Xeon).", "HSE06 levels in VASP, 4 runs (98 to 102 atoms): 153 to 203 s each on 16 vCPUs (AMD EPYC, Intel Xeon).", "r²SCAN optical spectrum in VASP, 4 runs (98 to 102 atoms): 574 to 751 s each on 16 vCPUs (AMD EPYC).", "r²SCAN response to a field in VASP, 3 runs (98 to 102 atoms): 2,226 to 4,170 s each on 16 vCPUs (AMD EPYC).", "r²SCAN+rVV10 force constants in VASP, 3 runs (98 to 102 atoms): 678 to 908 s each on 16 vCPUs (AMD EPYC)."]}